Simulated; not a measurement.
{"formula": "LuFe2O4", "space_group": "R-3m", "property": "relaxed structure and ground state", "method": {"name": "r²SCAN", "program": "VASP 6.6.1", "in_general": "The crystal is relaxed with density functional theory in VASP, a plane-wave PAW code, using r²SCAN, a meta-GGA functional, with spin. DFT starts from a learned potential's guess (PET-MAD or PET-OMat) where that lies near the starting structure, and from the starting structure too where the guess goes far. A few collinear magnetic orders are tried wherever a moment survives, and the relaxation keeps the starting symmetry unless such an order lowers it. All this is at 0 K, for perfectly ordered crystals, without zero-point energy, spin–orbit coupling, a Hubbard U or long-range dispersion forces. VASP gives the energies, forces and stresses, and our own optimiser moves the atoms and the cell, with the stress corrected for the finite cutoff.", "caveats": ["In our tests r²SCAN made most magnetic metals' net moments too large, a few by over half. A weak moment can be several times too large, and even a large one may not be real.", "The ground state's runs didn't search the filling of the open d or f shell, so a state of lower energy, perhaps with a gap, may have been missed."]}, "notes": ["In our tests r²SCAN made most magnetic metals' net moments too large, a few by over half. A weak moment can be several times too large, and even a large one may not be real."], "caution": "Some of these results are doubtful; see the notes after them.", "structure": {"cell": {"a": 3.427, "c": 24.921}, "sites": [["Lu", "3a", 0, 0, 0], ["Fe", "6c", 0, 0, 0.2125], ["O", "6c", 0, 0, 0.1273], ["O", "6c", 0, 0, 0.2914]], "relaxed_in": "r²SCAN", "starting_structure": "a calculated one from the Materials Project", "before_relaxation": {"space_group": "R-3m", "cell": {"a": 3.471, "c": 25.368}, "sites": [["Lu", "3a", 0, 0, 0], ["Fe", "6c", 0, 0, 0.2143], ["O", "6c", 0, 0, 0.1284], ["O", "6c", 0, 0, 0.293]]}}, "values": {"volume_Å3_per_atom": 12.07, "density_g_per_cm3": 6.89, "formation_energy_eV_per_atom": -2.354, "cohesive_energy_eV_per_atom": 5.91, "band_gap_eV": 0.0, "magnetic_order": "antiferromagnetic", "net_spin_moment_μB_per_formula_unit": 0.0, "largest_atomic_spin_moment_μB": 3.56}, "notes_on_the_results": {"notes": ["Relaxed LuFe₂O₄: space group R-3m, 7 atoms in the primitive cell, 12.07 Å³ per atom, 6.89 g/cm³", "Neighbours: Lu has 6 O at 2.24 Å [LuO₆ octahedron, angles 80 to 100°]. Fe has 5 O (1 at 1.97, 3 at 1.99 and 1 at 2.12 Å) [FeO₅ trigonal bipyramid]. O1 has 4 Fe (3 at 1.99 and 1 at 2.12 Å). O2 has 1 Fe at 1.97 Å and 3 Lu at 2.24 Å. The shortest Fe–Fe distance is 3.02 Å, Lu–Lu 3.43 Å and Lu–Fe 3.60 Å.", "Formation energy: −2.354 eV per atom, from hcp Lu (space group P6_3/mmc, ferromagnetic in r²SCAN, unlike the real metal; the moments lower it by about 25 meV per atom), ferromagnetic bcc Fe (space group Im-3m) and O₂ molecules.", "Magnetism: undecided, since the states that were compared may fill their orbitals differently. The results here are for the one that ends lowest, which is antiferromagnetic, with no net moment. Spins are opposed in 1/3 of the Fe–Fe pairs at 3.02 Å and in 2/3 at 3.43 Å. The spins form (101) layers 1.2 to 1.7 Å apart, two up and two down. The moments within atomic spheres, whose radii are about 0.4 of each atom's shortest bond and so grow with it, are Fe ±3.56, O1 ±0.15, O2 ±0.09 μB.", "This is the lowest state found from 11 collinear starts. On the structure relaxed from parallel spins, rougher runs with fewer k-points give the states these energies in meV per Fe, by the share of Fe–Fe pairs that are opposed: 1/3 at 3.03 Å, 2/3 at 4.59 Å and 2/3 at 6.32 Å, −57; 1/3 at 3.03 Å, 2/3 at 4.59 Å and 1/3 at 6.32 Å, −57; this order (1/3 at 3.03 Å, all at 4.59 Å and 2/3 at 6.32 Å), −53; 1/3 at 3.03 Å, all at 4.59 Å and 1/3 at 6.32 Å, −53; parallel, 0; all at 3.03 Å, all at 4.59 Å and all at 6.32 Å, +64. With each relaxed and with the full k-points, this state lies 72 meV per Fe below parallel spins. The order that is lowest in the list ends 0.2 meV per Fe above this one. The list leaves out further states, from −22 up.", "This order drops a symmetry axis through the Fe ions, whose partly filled d level can then take a filling of its orbitals that parallel spins may have missed. So its difference from parallel spins may not be a coupling of the spins and isn't counted as one, and the order is in doubt.", "This order strains the crystal by up to 0.9% and shifts atoms by up to 0.08 Å, which is averaged out in the structure above.", "Band gap (r²SCAN): none, as the valence and conduction bands overlap, by at least 0.08 eV. The density of states at the Fermi level, averaged over about 0.1 eV, is 0.14 per eV per atom."], "on_the_method": {"caveats": ["This order drops a symmetry axis through the Fe ions, whose partly filled d level can then take a filling of its orbitals that parallel spins may have missed. So its difference from parallel spins may not be a coupling of the spins and isn't counted as one, and the order is in doubt."]}}, "run_times": {"this_calculation": ["VASP, r²SCAN single point, 7 runs (light settings): from 83 s (7 atoms, 200 k-points) to 16 min (14 atoms, 100 k-points, spin-polarised) on 4 vCPUs (AMD EPYC), summing to 45 min.", "VASP, r²SCAN single point, 10 runs (spin-polarised): from 4.3 min (14 atoms, 100 k-points, light settings) to 37 min (28 atoms, 60 k-points) on 16 vCPUs, summing to 2.3 h.", "The learned potential PET-OMat, finite-difference Hessian to precondition DFT's relaxation, 3 runs: from 8 s (7 atoms) to 9 s (28 atoms) on 4 vCPUs (Intel Xeon), summing to 25 s.", "VASP, r²SCAN relaxation, 2 runs (spin-polarised): 16 min (7 atoms, 338 k-points, 4 steps) and 2.2 h (14 atoms, 135 k-points, 11 steps) on 16 vCPUs.", "VASP, r²SCAN relaxation (28 atoms, 32 k-points, spin-polarised, 14 steps): 3.8 h on 32 vCPUs (AMD EPYC).", "VASP, r²SCAN single point with band energies (14 atoms, 135 k-points, bands at 961 k-points, spin-polarised): 3.4 h on 16 vCPUs (AMD EPYC).", "Together these used 255 vCPU-hours."]}}